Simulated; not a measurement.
{"formula": "ThRh", "space_group": "Cmcm", "property": "electron–phonon coupling and superconductivity", "method": {"name": "Harmonic phonons and their coupling to the electrons by linear response in PBEsol, with spin–orbit coupling, and then the isotropic Eliashberg equations, with an assumed μ* of 0.13, the conventional value (arXiv:cond-mat/9604124), which we take at the phonons' root mean square energy", "program": "dft", "known_error": "In our tests on 11 heavy superconductors it gave 0.4 to 3.4 times the measured transition temperatures, and typically 0.8 times."}, "notes": ["The mesh of phonons stands for a supercell 11 Å wide. The electrons' smearing of 0.4 eV, with which the phonons were calculated, can hide a weak charge-density wave. For the sums over the Fermi surface, the phonons and their coupling were interpolated onto a much denser mesh.", "A transition temperature of zero means that none was found down to 0.1 K.", "It's in PBEsol since we don't run r²SCAN's linear response with spin–orbit coupling."], "caution": "Some of these results are doubtful; see the notes after them.", "structure": {"cell": {"a": 3.89, "b": 11.587, "c": 4.117}, "sites": [["Th", "4c", 0, 0.1353, 0.25], ["Rh", "4c", 0, 0.4013, 0.25]], "relaxed_in": "r²SCAN", "starting_structure": "a calculated one from the Materials Project"}, "values": {"electron_phonon_coupling_lambda": 0.36, "lambda_by_the_element_that_moves": {"Th": 0.22, "Rh": 0.14}, "three_lowest_branches_share_of_lambda_percent": 54, "most_strongly_coupled_share_of_the_zone_that_gives_half_of_lambda_percent": 42, "superconducting_temperature_K": 0.0, "superconducting_temperature_at_other_mu_star_K": {"0.10": 0.2, "0.16": 0}, "superconducting_temperature_anisotropic_K": 0.0, "sommerfeld_coefficient_with_phonon_enhancement_mJ_per_K2_per_mol_of_formula_units": 4.0, "states_of_both_spins_at_fermi_level_per_eV_per_atom": 0.62, "plasma_energy_eV": 5.0, "root_mean_square_fermi_speed_1e6_m_per_s": 0.59, "coupling_weighted_logarithmic_mean_phonon_energy_meV": 8.9, "coupling_weighted_root_mean_square_phonon_energy_meV": 11, "lambda_times_mean_square_phonon_energy_meV2": 42, "phonon_energy_below_which_half_of_lambda_lies_meV": 9.5, "highest_phonon_energy_meV": 20}, "measured": ["Measured: superconducting temperature 0.36 K (B_f)."], "ground_state": {"method": "r²SCAN", "program": "dft", "energy_above_hull_meV_per_atom": 0, "magnetic_order": "none"}, "notes_on_the_results": {"notes": ["The values aren't for the structure given, but for the one to which it relaxes again in PBEsol without spin–orbit coupling, where its volume is 3.5% smaller and its cell's proportions change by 2%.", "With an eighth of the points on the mesh for the Fermi surface, λ comes out within 1%. The full mesh's density of states is within 3% of the converged one. The phonons' own mesh wasn't refined. The phonons were calculated directly at none of the wavevectors that would double the primitive cell, so an instability there could be missed.", "The remaining notes are on the crystal's structure and ground state.", "Learned potentials relaxed some other structures of this formula and put them higher, and DFT didn't calculate them, so one may still be lower."]}, "run_times": {"this_property": ["PBEsol single point (4 atoms, 120 k-points): 5 s on 4 vCPUs (AMD EPYC).", "PBEsol relaxation (4 atoms, 400 k-points, 6 steps): 15 s on 4 vCPUs (AMD EPYC).", "PBEsol relaxation (4 atoms, 2,304 k-points, 6 steps): 15 s on 16 vCPUs (AMD EPYC).", "PBEsol+SOC DFPT electron–phonon coupling with its ground state, Boltzmann resistivity and Eliashberg equations (4 atoms, 405 k-points, 15-point q-mesh, 7,680-point fine k- and q-mesh): 1.7 h on 60 vCPUs (Intel Xeon).", "Together these used 103 vCPU-hours."]}}